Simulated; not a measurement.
{"formula": "Zn3GaAlSe6", "space_group": "R3", "property": "band gap under pressure", "method": {"name": "r²SCAN, from cells of slightly less and more volume with the shape and atoms relaxed, at 0 K", "program": "dft", "known_error": "In our tests of r²SCAN on nine mostly stiff crystals without moments, the gap's dE/d ln V was on average 1.0 eV from the measured one and its dE/dP 7 meV per GPa, though a soft crystal's error per GPa can be many times that."}, "notes": ["The remaining notes are on the crystal's structure and ground state.", "The gap in r²SCAN is typically 20 to 30% too narrow, by our tests."], "values": {"gap_slope_with_pressure_meV_per_GPa": 71.9, "gap_slope_with_log_volume_eV": -3.3, "least_direct_gap_slope_with_log_volume_eV": -3.37, "hydrostatic_bulk_modulus_GPa": 45.9}, "structure": {"cell": {"a": 6.867, "c": 19.354}, "sites": [["Zn", "9b", 0.0057, 0.3154, 0], ["Ga", "3a", 0, 0, 0.1647], ["Al", "3a", 0, 0, 0.5006], ["Se", "3a", 0, 0, 0.2907], ["Se", "3a", 0, 0, 0.6261], ["Se", "3a", 0, 0, 0.9478], ["Se", "9b", 0.0005, 0.3363, 0.127]], "relaxed_in": "r²SCAN", "starting_structure": "a calculated one, made by putting other elements into a structure from the Materials Project or the Crystallography Open Database and relaxing it with the learned potential PET-OMat"}, "ground_state": {"method": "r²SCAN", "program": "dft", "energy_above_hull_meV_per_atom": 22, "band_gap_eV": 2.1, "magnetic_order": "none"}, "notes_on_the_results": {"notes": ["With 2% less and more volume (steps of 0.02 in ln V), and the shape and atoms relaxed, the pressure changes by +0.96 and −0.88 GPa, which is a bulk modulus of 45.9 GPa. Each 1% of volume changes a by 0.37% and c by 0.26%.", "The r²SCAN gap changes by +63 meV when squeezed and by −69 meV when stretched, so dE/d ln V is −3.30 eV and dE/dP is 71.9 meV per GPa.", "The least direct gap changes by +65 meV when squeezed and by −70 meV when stretched, so its dE/d ln V is −3.37 eV and its dE/dP is 73.4 meV per GPa."]}, "run_times": {"this_property": ["r²SCAN relaxation in a fixed cell, 5 runs (11 atoms, 196 k-points): from 11 s (1 step) to 39 s (5 steps) on 16 vCPUs (AMD EPYC), summing to 2.1 min.", "r²SCAN single point with band energies, 3 runs (11 atoms, 50 k-points, bands at 36 k-points): 23 to 26 s each on 4 vCPUs (AMD EPYC), summing to 74 s.", "Together these used 38 vCPU-minutes."]}}